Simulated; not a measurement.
{"formula": "AgInTeSe", "space_group": "I2_12_12_1", "property": "orbital make-up of the electronic states", "method": {"name": "r²SCAN+rVV10, with Löwdin's projections of the states", "program": "our DFT code", "known_error": "In our tests on 61 crystals, our DFT code and VASP agreed within 0.05 eV on a centre and 1 point on a share nine times in ten, but another choice of orbitals often changes a share by 10 to 60% of itself, and typically moves a centre by 0.1 eV, or by 0.3 for an early metal's d and 0.7 for a metal's p."}, "notes": ["Our DFT code projects the states on free atoms' orbitals, made orthogonal by Löwdin's method, and our own script averages over energy, so counts and shares are approximate.", "A shell's centre is the mean energy of the middle 80% of its filled states, over all its element's atoms, and its marks are the means around their 10% and 90% points. Its count includes its share of the bonds, so a formally empty shell has one too.", "Energies are from the valence-band top, and states are counted down to −12 eV, or −17 for In 5s, In 5p, Te 5s, Te 5p and Se 4p. A shell may have gaps between its marks, so its centre is a mean and needn't be a level. Weight in a distant band can pull a mark far out, and the centre too.", "The shares of the highest filled and the lowest empty state are means over any states that are degenerate with them. Those within 0.3 eV can differ, since a flatter band nearby can outweigh that state.", "The rest of the states lies in shells that aren't named, such as most elements' outer s, or in no orbital, as between the atoms. At the lowest empty state it is so large that the named shells are a poor description. Most metals' empty p shells aren't projected on, so their neighbours' counts and shares take in part of that weight.", "These states are calculated without spin–orbit coupling, which would split In 5p, Se 4p and Te 5p, and could mix or swap the make-up of the band edges.", "The remaining notes are on the crystal's structure and ground state.", "The ground state's two gaps alone don't show whether spin–orbit coupling has inverted the bands.", "r²SCAN+rVV10 puts Cu's and Ag's filled d levels too high, so such a compound's gap is typically 0.6 to 1.1 eV too narrow, and can close.", "With spin–orbit coupling a gap in r²SCAN+rVV10 is usually too narrow, unless the bands are inverted, so it needn't be nearer the real one than the gap without."], "caution": "Some of these results are doubtful; see the notes after them.", "values": {"filled_shells": {"Ag 4d": {"electrons_per_atom": 9.9, "centre_eV": -3.54, "lower_mark_eV": -4.3, "upper_mark_eV": -1.7}, "In 5s": {"electrons_per_atom": 1.1, "centre_eV": -6.18, "lower_mark_eV": -12.0, "upper_mark_eV": -3.3}, "In 5p": {"electrons_per_atom": 1.6, "centre_eV": null, "lower_mark_eV": null, "upper_mark_eV": -1.5}, "Te 5s": {"electrons_per_atom": 1.7, "centre_eV": -11.12, "lower_mark_eV": -11.5, "upper_mark_eV": -7.5}, "Te 5p": {"electrons_per_atom": 4.5, "centre_eV": -2.49, "lower_mark_eV": -5.0, "upper_mark_eV": -0.5}, "Se 4p": {"electrons_per_atom": 4.7, "centre_eV": -2.91, "lower_mark_eV": -5.3, "upper_mark_eV": -0.9}}, "shares_within_0.3_eV_of_the_valence_band_top_percent": {"Te 5p": 43, "Se 4p": 33, "Ag 4d": 19, "In 5p": 2, "Te 5s": 1, "the rest": 3}, "shares_within_0.3_eV_of_the_conduction_band_bottom_percent": {"In 5s": 27, "Se 4p": 11, "Te 5p": 11, "Te 5s": 8, "In 5p": 3, "Ag 4d": 2, "the rest": 38}, "shares_of_the_highest_filled_state_percent": {"Se 4p": 44, "Te 5p": 34, "Ag 4d": 19, "the rest": 2}, "shares_of_the_lowest_empty_state_percent": {"In 5s": 30, "Te 5s": 10, "Se 4p": 6, "Te 5p": 5, "In 5p": 3, "the rest": 45}}, "structure": {"cell": {"a": 6.239, "b": 6.37, "c": 12.242}, "sites": [["Ag", "4c", 0, 0.25, 0.1101], ["In", "4c", 0, 0.25, 0.6203], ["Te", "4a", 0.7618, 0, 0.25], ["Se", "4b", 0.25, 0.9871, 0]], "relaxed_in": "r²SCAN+rVV10", "starting_structure": "a calculated one from the Materials Project"}, "ground_state": {"method": "r²SCAN+rVV10", "program": "our DFT code", "energy_above_hull_meV_per_atom": 11, "magnetic_order": "none"}, "notes_on_the_results": {"notes": ["Part of In 5p lies far down, among the s bands, which pull its lower mark down to −12.4 eV, and can pull its centre too, which comes out at −4.89 eV, so neither is given as a value.", "At the conduction-band bottom the band is so light that few k-points lie near it, so the shares within 0.3 eV of it may be off by 10 points."]}, "run_times": {"this_property": ["Our DFT code, r²SCAN+rVV10 single point with density of states (8 atoms, 6×6×6 k-mesh, 10×10×10 k-mesh for the density of states): 31 s on 16 vCPUs (AMD EPYC)."]}}